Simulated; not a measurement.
{"property": "migration barrier of a dopant or an impurity", "host": "Cu2O", "host_structure": "cuprite", "guest": "La", "defect": "interstitial La", "charge": 3, "unpaired_electrons": 0, "choice_of_charge": "Only this charge was tried. It needn't be the stable one at a given Fermi level.", "definition": "The highest point of the lowest path that was found on which the guest can travel without end in at least one direction, counted from the defect's lowest form (a form is a relaxed local minimum), at a fixed charge and spin. As for diffusion in equilibrium, the path needn't pass through that form, though a guest that starts there has to get out of it first. The guest may take a host atom's site while that atom stays beside it (within 3.3 Å for the lowest form, unless the path has a lower one, and about 4.7 Å on the way, or 0.3 Å more in the larger cell). It leaves out the energy to form the defect, and any trapping at others.", "method": "Plane-wave PAW DFT in our DFT code, on the host's r²SCAN lattice, with the supercell fixed and all atoms free. Forms were relaxed from many starts and joined by climbing-image elastic bands, in r²SCAN at 420 eV, in 96 sites with one mean-value k-point. The search then went on from its low forms and hops in 192 sites with one mean-value k-point. In all it took 83 relaxations and 68 bands in r²SCAN. r²SCAN's barrier is from single points on the deciding structures, at 520 eV with 2×2×2 k-points. HSE06's adds to each of those the change from r²SCAN to HSE06 in the 96-site cell, where both relaxed the forms and the bands. HSE06 had no search of its own. The barrier has no spin polarisation. Single points at 420 eV, with the searches' k-points, then tested the lowest form and the highest saddle against r²SCAN's triplet and, if that lay under 2.5 eV above, against a start with opposite spins. Warnings about magnetism can come from those. A charged cell has a uniform background, and no correction, which would nearly cancel in a barrier. There is no zero-point, thermal, spin–orbit or added dispersion term.", "known_errors": "Against measured barriers of interstitials, r²SCAN missed 13 in covalent semiconductors, mostly silicon, by 0.11 eV on average (at worst 0.75 too low); 5 of H, Li and He in TiO₂, SnO₂ and In₂O₃ by 0.42 eV on average (at worst 1.15 too low); and 10 loosely measured ones, most in nitrides, by 0.43 eV on average (at worst 1.15 too low). HSE06 did about as well. None was of a halogen or in HfO₂, ZrO₂ or Al₂O₃, and a measured barrier can include trapping or be along a harder direction. The search can miss a lower form or path. A second one, with other random starts and twice the effort, moved 3 of 97 barriers by over 0.1 eV. VASP, on the same structures, came within 0.02 eV of 18 r²SCAN barriers of closed-shell defects in hosts with a gap, on average, and 0.11 at worst.", "doubts": ["Some of these results are doubtful; see the notes after them."], "migration_barrier_eV": {"r2SCAN": 0.32, "HSE06": 0.29}, "r2SCAN_barrier_is_for_travel": "in all three dimensions", "directions": {"about": "These are r²SCAN's as relaxed, and those by extent count from form A. Directions and planes are in the conventional cell, and stand for their equivalents, which together may span more dimensions than one path does. All but the lowest had a lighter search, and so are upper bounds.", "r2SCAN_barriers_by_extent_of_travel_eV": {"in all three dimensions": 0.32}}, "path": {"about": "Structures and energies here are r²SCAN's as relaxed, before the final single points, and energies count from form A. A letter stands for all of a form's copies by symmetry, and a hop may be taken either way. Up to five of the lowest forms are listed, with those on the path. Other atoms than those named may lie well off their sites.", "forms": {"A": {"r2SCAN_energy_eV": 0.0, "is": "La between the sites, with a displaced Cu atom 3.2 Å from it. Nearest to the guest are 3 O at 2.30 to 2.38 Å and 2 O at 2.63 to 2.64 Å."}, "B": {"r2SCAN_energy_eV": 0.09, "is": "La between the sites, with a displaced Cu atom 3.1 Å from it. Nearest to the guest are 5 O at 2.27 to 2.71 Å."}, "C": {"r2SCAN_energy_eV": 0.2, "is": "La between the sites. Nearest to the guest are 6 O at 2.38 to 2.57 Å and 4 Cu at 2.82 Å."}, "D": {"r2SCAN_energy_eV": 0.26, "is": "La between the sites, with a displaced Cu atom 3.3 Å from it. Nearest to the guest are 4 O at 2.36 to 2.38 Å."}, "E": {"r2SCAN_energy_eV": 0.29, "is": "La between the sites, with a displaced Cu atom 3.3 Å from it. Nearest to the guest are 4 O at 2.31 to 2.41 Å."}}, "hops": [{"hop": 1, "between": ["A", "D"], "largest_moves": "Cu by 1.4 Å and La by 0.6 Å", "r2SCAN_energies_along_it_eV": [0.0, 0.07, 0.25, 0.25, 0.26]}, {"hop": 2, "between": ["A", "A"], "largest_moves": "Cu by 1.8 Å, Cu by 1.8 Å and La by 1.5 Å", "r2SCAN_energies_along_it_eV": [0.0, 0.1, 0.3, 0.32, 0.3, 0.32, 0.3, 0.1, 0.0], "is_the_highest": true}], "a_sequence_of_hops_that_repeats": [1, 1, 2], "at_the_highest_saddle": "Nearest to the guest are 4 O at 2.30 to 2.45 Å."}, "r2SCAN_as_relaxed_by_sites_in_the_supercell_eV": {"96": 0.27, "192": 0.32, "96, for the larger cell's form and saddle": 0.24}, "structures": {"about": "The cells are the host's r²SCAN ones. The atoms are those within 4.5 Å of the guest, in Å from it, as r²SCAN relaxed them. The saddle needn't lie beside the lowest form.", "space_group": "Pn-3m (224)", "conventional_cell_ang": [[4.246, 0.0, 0.0], [0.0, 4.246, 0.0], [0.0, 0.0, 4.246]], "supercell_ang": [[8.491, 8.491, 8.491], [-8.491, 8.491, -8.491], [-8.491, 8.491, 8.491]], "lowest_form": ["La 0.00 0.00 0.00", "O 1.62 -0.21 -1.62", "O -0.73 2.14 0.74", "O -0.57 -2.24 0.57", "O -2.29 -0.10 -1.30", "O 1.31 -0.10 2.29", "Cu 0.51 -1.94 2.22", "Cu -2.22 -1.95 -0.50", "Cu -1.97 1.32 1.97", "Cu 0.68 -1.31 -2.78", "Cu 2.78 -1.31 -0.68", "Cu 0.44 3.10 -0.43", "Cu -1.60 0.92 -2.70", "Cu 2.70 0.93 1.60", "Cu 0.44 -3.43 -0.44", "Cu -1.98 3.13 -0.29", "Cu -3.59 0.90 -0.40", "Cu 0.30 3.14 1.99", "O -2.63 -0.31 2.63", "Cu 0.41 0.90 3.60", "Cu 2.66 0.88 -2.66", "Cu -1.61 -3.40 1.61", "Cu 0.61 3.10 -2.87", "Cu 2.88 3.11 -0.61", "Cu -3.75 -1.36 1.60", "Cu -1.60 -1.35 3.75", "O -0.54 1.98 -3.78", "O 3.79 1.99 0.55", "O -0.59 -2.37 -3.58", "O 3.59 -2.37 0.59", "Cu -3.50 -1.05 -2.44", "Cu 2.45 -1.05 3.50"], "highest_saddle": ["La 0.00 0.00 0.00", "O -0.86 -2.12 -0.25", "O 1.32 -0.04 1.90", "O -0.99 2.17 -0.33", "O 1.24 0.08 -2.11", "Cu -2.34 -1.62 0.90", "Cu 2.60 -1.14 1.10", "Cu -2.38 1.43 -1.43", "Cu 2.64 1.15 -1.41", "Cu 0.11 3.11 0.91", "Cu 0.33 -1.08 3.07", "O -2.80 0.04 1.74", "Cu 0.19 -1.16 -3.12", "Cu 0.14 -3.26 0.80", "Cu 0.34 1.28 -3.29", "Cu 0.00 3.26 -1.52", "Cu -1.89 1.04 2.99", "O -3.13 -0.05 -2.28", "Cu 2.32 1.05 2.99", "Cu -2.29 3.14 0.69", "Cu -1.90 -3.22 -1.28", "O 3.44 -2.14 -0.20", "O 3.53 2.16 -0.15", "Cu 2.58 -0.89 -3.13", "Cu 2.38 -3.23 -1.23", "Cu -4.03 1.08 0.82", "Cu -2.23 -1.18 -3.43", "Cu 2.57 3.26 0.98", "Cu -4.14 -1.12 -1.18"]}, "notes_on_the_results": {"doubts": ["The lowest form's or the saddle's largest moves, in the smaller cell and then in HSE06, add up to over 0.8 Å, so HSE06's value is less sure."]}, "warnings_in_any_run_including_those_set_aside": {"cutoff_below_recommended": "The cutoff of 420 eV is below the recommended 500 eV.", "neb_end_point": "The first end point is at least 0.012 eV higher than another geometry on the same side of the energy maximum, so the barrier from this end point is underestimated.", "lost_moment": "An atom or the cell lost its initial magnetic moment.", "barrier_in_doubt": "The path is highest at an end point, so it has no barrier, to the accuracy of force_tolerance.", "no_starting_moments": "The calculation may have missed a lower-energy magnetic state."}, "run_times": ["a first look at one charge, with several r²SCAN relaxations side by side, in our DFT code (97 atoms): 511 s on 16 vCPUs (AMD EPYC).", "a stretch of the search, which is many r²SCAN relaxations and elastic bands, in our DFT code, 6 runs (97 to 193 atoms): 2,479 to 8,141 s each on 16 vCPUs (AMD EPYC).", "r²SCAN single point, in our DFT code, 2 runs (97 atoms): 41 s each on 16 vCPUs (AMD EPYC).", "r²SCAN single point, at the higher cutoff and on the finer mesh, in our DFT code, 6 runs (193 atoms): 261 to 315 s each on 16 vCPUs (AMD EPYC).", "relaxations in r²SCAN and then in HSE06, in our DFT code, 2 runs (97 atoms): 195 to 417 s each on 16 vCPUs (AMD EPYC, Intel Xeon).", "elastic bands in r²SCAN and then in HSE06, with their ends' relaxations, in our DFT code, 4 runs (97 atoms): 870 to 2,398 s each on 16 vCPUs (AMD EPYC, Intel Xeon).", "HSE06 single point, in our DFT code (97 atoms): 115 s on 16 vCPUs (AMD EPYC).", "r²SCAN single points that test a closed shell against spin-polarised states, in our DFT code (193 atoms): 659 s on 16 vCPUs (AMD EPYC).", "r²SCAN and HSE06 single points that test a closed shell against spin-polarised states, in our DFT code, 2 runs (97 atoms): 659 to 758 s each on 16 vCPUs (AMD EPYC)."]}